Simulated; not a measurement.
{"formula": "Ge7Si9", "space_group": "Pm", "property": "point defect", "of": {"defect": "Al on Ge's site", "site": ["Ge", "1a", 0.6266, 0, 0.6267]}, "method": {"name": "HSE06 supercell at one k-point, with the atoms held where r²SCAN left them after a search in PBEsol, and corrected for its size", "program": "VASP 6.6.1, with our DFT code for the band gap and the permittivities, and pydefect 0.10.1 for the correction"}, "notes": ["Only the nearest neighbours are listed, so longer bonds may be left out.", "A shallow level's depth isn't the hybrid's own, since the model takes its mass and permittivity from the study in r²SCAN."], "caution": "Some of these results are doubtful; see the notes after them.", "values": {"host_band_gap_eV": 0.99, "stable_charges": [0, -1], "transition_levels": [{"charges": "0/-1", "above_valence_band_eV": 0.02, "below_conduction_band_eV": 0.97, "kind": "shallow acceptor"}]}, "structure": {"cell": {"a": 11.069, "b": 3.915, "c": 15.656, "beta": 90}, "sites": [["Ge", "1a", 0, 0, 0], ["Ge", "1a", 0.0033, 0, 0.4967], ["Ge", "1a", 0.0076, 0, 0.2487], ["Ge", "1a", 0.1261, 0, 0.6267], ["Ge", "1a", 0.1308, 0, 0.8733], ["Ge", "1a", 0.4998, 0, 0.4986], ["Ge", "1a", 0.6266, 0, 0.6267], ["Ge", "1a", 0.6306, 0, 0.3724], ["Ge", "1b", 0.253, 0.5, 0.1226], ["Ge", "1b", 0.2568, 0.5, 0.6262], ["Ge", "1b", 0.3813, 0.5, 0.2502], ["Ge", "1b", 0.3837, 0.5, 0.9964], ["Ge", "1b", 0.7574, 0.5, 0.625], ["Ge", "1b", 0.8768, 0.5, 0.2483], ["Si", "1a", 0.1286, 0, 0.1228], ["Si", "1a", 0.1329, 0, 0.3737], ["Si", "1a", 0.5038, 0, 0.7532], ["Si", "1a", 0.5066, 0, 0.2467], ["Si", "1a", 0.5094, 0, 0.9981], ["Si", "1a", 0.6292, 0, 0.123], ["Si", "1a", 0.6314, 0, 0.8745], ["Si", "1a", 1.0005, 0, 0.7511], ["Si", "1b", 0.2536, 0.5, 0.3751], ["Si", "1b", 0.2565, 0.5, 0.8725], ["Si", "1b", 0.3753, 0.5, 0.4983], ["Si", "1b", 0.3824, 0.5, 0.7516], ["Si", "1b", 0.751, 0.5, 0.1225], ["Si", "1b", 0.7534, 0.5, 0.874], ["Si", "1b", 0.7551, 0.5, 0.3749], ["Si", "1b", 0.8739, 0.5, 0.9989], ["Si", "1b", 0.8781, 0.5, 0.4972], ["Si", "1b", 0.8799, 0.5, 0.7521]], "relaxed_in": "r²SCAN", "starting_structure": "a calculated one from the Open Quantum Materials Database"}, "ground_state": {"method": "r²SCAN", "program": "our DFT code", "energy_above_hull_meV_per_atom": 9, "magnetic_order": "none"}, "notes_on_the_results": {"notes": ["Charges from +1 to −1 were calculated, in a supercell of 96 atoms whose images lie 11.1 Å apart. There, at one mean-value k-point, away from Γ, VASP relaxed ten defect structures with PBEsol, and then, with r²SCAN, the best at each charge that the defect held. A relaxation stops, often at its first step in the second functional, once it is predicted to gain under 4 meV more in the first or 8 meV in the second, and that gain is counted. One that runs out of steps may have up to 50 meV left. The size correction (after Kumagai and Oba) uses a static permittivity of 13.1. Of three sites it is on the one that is lowest at a charge of −1, by 0.09 and 0.12 eV in PBEsol. Its other charges were started only there, and on another site its levels may differ. Of the 14 sites that Ge has, only three were calculated.", "VASP then ran HSE06 on two of the defect's structures and on the perfect cell, with the atoms held. Those are the states that were stable in r²SCAN or might become so, and the hybrid hasn't tested any other charge. The valence-band top is the perfect cell's highest level, moved by r²SCAN's step from its k-point to the true top, and the gap of 1.0 eV is HSE06's by our DFT code.", "As the Fermi level rises through the gap, the defect's charge goes from 0 to −1. (0/−1) is shallow: no deeper state of its hole was found, and a hydrogen-like model with a calculated band mass of 0.25 free-electron masses binds it by roughly 0.02 eV. No positive state was found to be stable in the gap.", "Counting from the valence-band top, the study from r²SCAN's energies, in the same gap, has (0/−1) shallow, about 0.02 eV from the valence-band top by a hydrogen-like model.", "At a charge of −1, it has 1 Si at 2.42 Å and 3 Ge at 2.43 Å, where Ge had 1 Si at 2.40 Å and 3 Ge at 2.44 Å.", "In HSE06 some of the charge is in a band at a charge of 0, so that state is left out.", "These further numbers aren't settled. A state at a charge of 0 isn't counted, since some of the charge is in a band. If it is counted, then by HSE06's own states, at 0 and −1, (0/−1) lies 0.10 eV above the valence-band top. The energy of so spread a hole depends on the cell. At its one k-point, the perfect crystal's highest filled level lies 0.15 eV below the valence-band top, and the hole gains up to 0.06 eV by exchange with itself.", "The remaining notes are on the crystal's structure and ground state.", "At its size, the gap in r²SCAN is typically 20 to 40% too narrow, by our tests, and can be under half the real one."], "on_the_method": {"known_error": "Only two deep acceptors' levels were checked, which were 0.06 and 0.13 eV deeper than measured."}}, "run_times": {"this_property": ["Our DFT code, r²SCAN single point (32 atoms, 12 k-points): 28 s on 4 vCPUs (Intel Xeon).", "Our DFT code, HSE06 single point with band energies (32 atoms, 18 k-points, bands at 5 k-points): 6.2 min on 32 vCPUs (Intel Xeon).", "Our DFT code, r²SCAN single point with band energies (32 atoms, 36 k-points, bands at 4 k-points): 14 s on 16 vCPUs (Intel Xeon).", "Our DFT code, r²SCAN DFPT Γ-point phonons, permittivity and Born charges with their ground state (32 atoms, 36 k-points, 144-point k-mesh for the field's response in a reduced basis): 2.4 h on 16 vCPUs (Intel Xeon).", "Our DFT code, r²SCAN DFPT permittivity and Born charges with their ground state (32 atoms, 162 k-points, 384-point k-mesh for the density and further k-points of its own for the field's response): 10 min on 32 vCPUs (Intel Xeon).", "pydefect, finite-size charge corrections, 10 runs: 2 to 3 s each on 4 vCPUs (AMD EPYC), summing to 21 s.", "Its runs, timed or not, include those on the perfect crystal, and the semilocal search for the defect's structures."]}}